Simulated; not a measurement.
{"series": "The resistivity of foreign atoms on the Si site of RuSi (CsCl type)", "what_changes": "the foreign element", "about": "These values are gathered from the members' own records, and the series may have further members that aren't given here. A pair of members is compared in the methods that have both. The methods disagree on it if two put it in opposite orders, each by more than any stated margin, and it's otherwise too close to tell if one is within that margin. Signs are counted likewise. A percentage is null where the mean size is within the margin. Agreement between methods doesn't show that they're right.", "quantities": [{"quantity": "the added resistivity in the dilute limit, in µΩ·cm per at.%, as a mean over directions", "methods_and_checks": ["The cold residual resistivity of a lone relaxed defect, by plane-wave PAW DFT, with no spin–orbit coupling. This method passed its lab check on elemental metals. The main method differed from the measured residual resistivities of 67 solutes and vacancies, in 12 elemental metals, by 30% on average, where our limit for passing is 35%. The 6 vacancies were off by a factor of 1.6 on average (5 too high), and the 12 solutes in cobalt by a factor of 1.6 on average (11 too low). The worst was a magnetic solute, too low by a factor of 4.9 in r²SCAN, but within a quarter in three other functionals. The main method differed from 6 less certain values, among them Ru's only two, by a factor of 2.3 on average. We found no measurement for Rh, Ir or a compound."], "members": [{"member": "H bound to a vacancy on the Si site", "note": "The small cell's value is 62% higher, so the large one's may not have converged. In r²SCAN, PBEsol, RPBE and LAK the program warns that the defect's disturbance fills the supercell.", "r²SCAN": 7.05, "PBEsol": 6.24, "RPBE": 6.08, "LAK": 7.02}, {"member": "B bound to a vacancy on the Si site", "r²SCAN": 2.66, "PBEsol": 2.35, "RPBE": 2.36, "LAK": 2.96}, {"member": "C bound to a vacancy on the Si site", "r²SCAN": 9.39, "PBEsol": 8.79, "RPBE": 8.79, "LAK": 9.62}, {"member": "O bound to a vacancy on the Si site", "r²SCAN": 39.8, "PBEsol": 42.7, "RPBE": 41.1, "LAK": 36.9}, {"member": "F", "note": "The small cell's value is 82% higher, so the large one's may not have converged. Its r²SCAN energy of formation is about 0.3 eV lower than in the small cell, and so may not have converged. In r²SCAN, PBEsol, RPBE and LAK the program warns that the defect's disturbance fills the supercell.", "r²SCAN": 15.9, "PBEsol": 14.4, "RPBE": 13.6, "LAK": 15.5}, {"member": "Al", "note": "The small cell's value is 67% higher, so the large one's may not have converged. In r²SCAN, PBEsol, RPBE and LAK the program warns that the defect's disturbance fills the supercell.", "r²SCAN": 0.702, "PBEsol": 0.635, "RPBE": 0.623, "LAK": 0.686}, {"member": "Cl", "note": "The small cell's value is 55% higher, so the large one's may not have converged. In r²SCAN, PBEsol, RPBE and LAK the program warns that the defect's disturbance fills the supercell.", "r²SCAN": 22.7, "PBEsol": 20.8, "RPBE": 18.9, "LAK": 20.4}, {"member": "Ti", "note": "Its final runs have a smearing of 0.03 eV, in place of our usual 0.1, unless this note says otherwise.", "r²SCAN": 9.9, "PBEsol": 8.98, "RPBE": 8.87, "LAK": 10.2}, {"member": "Co", "note": "Its final runs have a smearing of 0.03 eV, in place of our usual 0.1, unless this note says otherwise. The small cell's value is 21% higher, so the large one's may not have converged. In r²SCAN a run on 6×6×6 k-points ended 0.3 eV higher than on 3×3×3, probably in another electronic state, and isn't used. In r²SCAN a run on 4×4×4 k-points ended 0.2 eV higher than on 3×3×3, probably in another electronic state, and isn't used. The functionals differ widely here. A magnetic defect's scattering depends on how near each puts its spin-split levels to the Fermi level, so the first one's value is no surer than the others'.", "r²SCAN": 10.2, "PBEsol": 17.3, "RPBE": 13.2}, {"member": "Ni", "note": "It has a moment only in r²SCAN, and r²SCAN tends to overstate metals' moments.", "r²SCAN": 27.6, "PBEsol": 31.9, "RPBE": 30.6}, {"member": "Cu", "note": "The small cell's value is 53% higher, so the large one's may not have converged.", "r²SCAN": 9.6, "PBEsol": 9.26, "RPBE": 8.59, "LAK": 9.62}, {"member": "Ge", "r²SCAN": 0.197, "PBEsol": 0.179, "RPBE": 0.167, "LAK": 0.198}, {"member": "W", "note": "Spin–orbit coupling, which these values lack, raises the small cell's by 20%.", "r²SCAN": 17.1, "PBEsol": 15.6, "RPBE": 15.0, "LAK": 16.5}, {"member": "Pt", "note": "Spin–orbit coupling, which these values lack, raises the small cell's by 20%.", "r²SCAN": 34.0, "PBEsol": 34.9, "RPBE": 32.5, "LAK": 30.2}], "agreement": {"margin": 0.1, "PBEsol against r²SCAN": {"on_each_member's_sign": {"agree": 14, "disagree": 0}, "on_each_pair's_order": {"agree": 88, "disagree": 3}, "mean_difference": 0.517, "mean_absolute_difference_as_percent_of_the_mean_size": 11.2, "mean_absolute_difference_in_changes_between_members_as_percent_of_their_mean_size": 18.8}, "RPBE against r²SCAN": {"on_each_member's_sign": {"agree": 14, "disagree": 0}, "on_each_pair's_order": {"agree": 89, "disagree": 1, "too_close_to_tell": 1}, "mean_difference": -0.459, "mean_absolute_difference_as_percent_of_the_mean_size": 10.2, "mean_absolute_difference_in_changes_between_members_as_percent_of_their_mean_size": 15.3}, "LAK against r²SCAN": {"on_each_member's_sign": {"agree": 12, "disagree": 0}, "on_each_pair's_order": {"agree": 65, "disagree": 0, "too_close_to_tell": 1}, "mean_difference": -0.766, "mean_absolute_difference_as_percent_of_the_mean_size": 6.4, "mean_absolute_difference_in_changes_between_members_as_percent_of_their_mean_size": 10.1}}}]}